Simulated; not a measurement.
{"material": "amorphous SiO₂/largely crystalline HfO₂ with an oxide layer of 75% Li and 25% Ga", "family": "dipole layers between amorphous silica and largely crystalline hafnia", "design": {"dopant": "Li", "codopant": "Ga", "share": 25}, "added_cations_1e14_per_cm2": {"Ga": 1.81, "Li": 5.44}, "method": "Learned potentials made this structure. NEP89 quenched the two films, and PET-MAD relaxed them, and then, with every mass set to 25 u, melted the middle of the stack at 5000 K, held it at 3200 K for 4.5 ps, cooled it to 1400 K in 9 ps and then to 100 K, and relaxed it. r²SCAN at 500 eV (PAW, Γ point, dipole correction) then relaxed it for up to 12 steps, towards 0.12 eV/Å. Atoms tagged 0 stayed where the potentials put them, and those tagged 2 moved as one body. The undoped stacks' and crystalline oxides' values were calculated beforehand in the DFT code, with the same PAW files. A threshold shift is the vacuum step of a blank, which is the same stack with a layer of HfO₂, less this stack's.", "check_against_measurements": "This method missed its check: for six elements, differences between mean shifts were 0.32 V off, where 0.25 was allowed and predicting no change gives 0.44. That supports a large change's direction, and not its size. The other quantities are unchecked. No measured shift was compared for Ga. No measured shift was compared for Li.", "limits": "There is no silicon channel, gate metal or fixed charge, and the layer was put at the interface by hand. The potentials have no explicit long-range electrostatics. PET-MAD's energies favour large dipoles more than r²SCAN's do, so it probably exaggerates differences between layers. The slab's free faces can set its gap. The melt's height is fixed by an assumed volume for each oxide, which the added thickness mostly repeats.", "note": "This is one small glass. Its step scatters from glass to glass by 0.6 to 1.2 V, depending on the layer, so only the mean of many is a prediction. A state's shares are as the DFT code divides it among the atoms, and another division would give other shares.", "zero_of_the_shifts": "The blank only adds HfO₂ to HfO₂, which should shift nothing, yet its vacuum step lies 0.26 ± 0.05 V from that of the stack with no layer, for an unknown cause. So the zero of these shifts is unsure by about that much, and those from the blank were mostly more negative than the measured ones.", "threshold_shift_of_all_cells_V": {"mean": -0.715, "standard_error": 0.075, "cells": 126, "mean_from_the_stack_with_no_layer": -0.449}, "r2SCAN": {"vacuum_step_hafnia_less_silica_eV": -1.297, "slab_gap_eV": 4.04, "highest_filled_state_shares": {"Si": 0.03, "O": 0.93, "Hf": 0.02, "Ga": 0.0, "Li": 0.02}, "lowest_empty_state_shares": {"Si": 0.0, "O": 0.4, "Hf": 0.6, "Ga": 0.0, "Li": 0.0}, "threshold_shift_V": -0.176, "largest_force_left_eV_per_angstrom": 0.11, "dopants": {"Ga": {"effective_coordination_number": 3.89, "oxygen_bond_angstrom": 1.846, "share_of_its_oxygens_on_Si": 0.25, "share_of_its_oxygens_on_Hf": 0.75}, "Li": {"effective_coordination_number": 3.19, "oxygen_bond_angstrom": 1.965, "share_of_its_oxygens_on_Si": 0.53, "share_of_its_oxygens_on_Hf": 0.63}}, "Si_O_Si_bridges": 43, "oxygens_on_one_Si": 10, "O_O_bonds": 0}, "structure_from_the_learned_potentials": {"cell_angstrom": [10.5, 10.5, 28.0], "elements": "Si Si O O O O O Si O O Si O O O Si O O O Si O O Si Si O O O O Si O O O O Si O Si O Si O Si O O O O O Si O Si Si Si O O Si Si O O O O O O Si O O O O O Si O Si Si O Si O O O O Hf O Hf Hf Hf O O O O O O Hf Hf Hf O O O Hf Hf Hf O O O O O Hf O O O O Hf Hf O O Hf O Hf O O O Hf Hf O O O Hf Hf O O Hf O Hf Hf O Hf O Hf O O O O O O O O O O O O Ga O Li O Li Li O Li O Ga O O Li Li", "tags": "00011101010000001100100100011011000111101101111110000000010110110001011022212212211211211212211211212222111122221212121212111122212211111111222211111111111111", "positions_angstrom": [[7.484, 8.54, 6.408], [7.099, 0.85, 6.396], [1.597, 6.34, 6.065], [5.658, 0.585, 12.457], [5.444, 3.938, 12.326], [10.428, 0.528, 11.328], [4.735, 9.194, 9.074], [9.711, 5.83, 14.28], [6.748, 2.186, 5.53], [8.466, 9.345, 11.914], [2.865, 2.581, 6.533], [6.34, 3.605, 7.64], [8.898, 7.745, 6.454], [1.711, 3.65, 6.096], [1.023, 4.974, 6.707], [5.766, 0.5, 7.296], [10.381, 5.248, 12.852], [8.062, 4.454, 11.993], [5.43, 6.338, 6.171], [4.28, 2.982, 5.892], [6.882, 2.401, 10.851], [6.027, 9.98, 8.546], [9.657, 0.68, 8.226], [10.248, 3.02, 11.524], [5.428, 6.012, 7.786], [2.886, 7.628, 8.022], [1.308, 4.886, 8.309], [3.846, 4.245, 12.009], [1.676, 6.463, 10.428], [9.919, 5.189, 6.515], [6.616, 0.124, 9.896], [1.337, 4.337, 16.822], [6.574, 5.019, 8.423], [10.076, 2.051, 9.021], [5.82, 3.424, 6.099], [1.866, 1.904, 10.316], [5.901, 1.122, 10.952], [3.114, 2.224, 15.17], [1.643, 7.859, 11.257], [6.456, 7.503, 5.742], [4.384, 1.396, 10.3], [9.914, 5.172, 10.211], [7.07, 8.876, 7.956], [2.006, 7.766, 12.798], [6.696, 3.932, 11.312], [6.436, 4.856, 10.004], [9.632, 4.497, 11.632], [2.334, 2.017, 13.766], [9.627, 9.659, 10.869], [3.097, 2.569, 8.132], [2.08, 8.963, 5.936], [1.762, 10.338, 6.766], [2.645, 7.499, 6.418], [8.332, 1.097, 7.416], [2.472, 10.2, 8.21], [7.482, 9.965, 5.596], [10.321, 6.966, 8.466], [2.685, 8.879, 10.498], [4.007, 6.961, 5.728], [0.605, 5.882, 9.383], [2.83, 3.268, 12.83], [2.395, 1.121, 6.012], [9.361, 9.984, 9.293], [3.622, 3.888, 10.408], [0.201, 0.15, 7.096], [9.241, 6.435, 7.344], [7.943, 5.784, 8.036], [0.279, 1.901, 10.514], [3.154, 8.936, 8.944], [0.16, 8.426, 10.998], [3.26, 2.471, 9.734], [5.884, 4.93, 5.444], [5.558, 4.38, 20.54], [5.561, 7.881, 20.533], [8.086, 0.887, 20.734], [0.202, 7.986, 18.435], [8.083, 7.885, 20.731], [4.302, 0.88, 22.117], [5.618, 0.729, 18.231], [9.552, 4.383, 22.129], [2.832, 7.877, 20.724], [0.482, 6.476, 14.992], [8.558, 6.901, 13.962], [0.311, 0.893, 20.536], [4.497, 9.325, 17.877], [4.433, 6.428, 18.038], [4.303, 4.378, 22.123], [5.579, 4.496, 18.371], [9.462, 2.556, 14.929], [5.592, 2.632, 22.497], [0.701, 2.16, 14.117], [0.308, 4.381, 20.546], [9.552, 7.884, 22.118], [1.62, 8.173, 14.74], [0.152, 4.385, 18.492], [3.152, 2.626, 22.552], [1.265, 0.932, 16.946], [3.88, 4.105, 17.382], [0.344, 9.635, 22.48], [6.999, 4.505, 16.971], [1.72, 9.631, 21.013], [0.31, 7.879, 20.536], [2.836, 0.884, 20.727], [3.153, 9.628, 22.538], [9.576, 6.177, 17.959], [10.287, 1.025, 18.274], [5.811, 7.918, 18.388], [3.566, 5.713, 12.45], [8.402, 6.138, 22.551], [9.555, 0.884, 22.121], [5.563, 0.891, 20.538], [1.716, 2.631, 21.026], [1.503, 6.102, 18.881], [5.592, 9.632, 22.485], [3.705, 1.21, 17.894], [6.968, 6.133, 21.022], [2.542, 2.618, 17.016], [8.084, 4.384, 20.743], [3.106, 6.582, 15.248], [3.154, 6.133, 22.549], [2.687, 9.918, 17.262], [6.971, 9.635, 21.021], [1.44, 2.698, 18.879], [6.807, 9.696, 18.906], [6.535, 0.644, 14.357], [9.378, 2.887, 18.619], [4.301, 7.878, 22.112], [1.716, 6.128, 21.025], [8.405, 9.634, 22.549], [2.722, 5.966, 17.053], [0.342, 6.135, 22.497], [6.968, 2.634, 21.028], [1.508, 9.586, 18.943], [7.139, 7.685, 16.91], [9.579, 9.567, 17.989], [1.622, 7.945, 16.987], [6.823, 6.101, 18.972], [2.878, 9.567, 15.372], [7.914, 1.92, 13.944], [6.361, 2.595, 18.782], [8.404, 2.633, 22.556], [5.592, 6.132, 22.489], [0.344, 2.63, 22.5], [2.832, 4.38, 20.74], [8.821, 8.689, 13.629], [9.171, 1.561, 16.563], [4.296, 6.515, 13.855], [10.495, 9.231, 14.202], [3.399, 0.051, 11.655], [1.906, 5.674, 13.333], [7.566, 9.574, 14.645], [8.051, 9.391, 16.626], [9.201, 4.524, 15.119], [7.887, 6.067, 17.263], [6.166, 0.88, 16.326], [2.436, 0.633, 13.013], [7.85, 2.797, 17.515], [0.631, 0.25, 13.219]]}, "structure_after_r2SCAN": {"cell_angstrom": [10.5, 10.5, 28.0], "elements": "Si Si O O O O O Si O O Si O O O Si O O O Si O O Si Si O O O O Si O O O O Si O Si O Si O Si O O O O O Si O Si Si Si O O Si Si O O O O O O Si O O O O O Si O Si Si O Si O O O O Hf O Hf Hf Hf O O O O O O Hf Hf Hf O O O Hf Hf Hf O O O O O Hf O O O O Hf Hf O O Hf O Hf O O O Hf Hf O O O Hf Hf O O Hf O Hf Hf O Hf O Hf O O O O O O O O O O O O Ga O Li O Li Li O Li O Ga O O Li Li", "tags": "00011101010000001100100100011011000111101101111110000000010110110001011022212212211211211212211211212222111122221212121212111122212211111111222211111111111111", "positions_angstrom": [[7.484, 8.54, 6.408], [7.099, 0.85, 6.396], [1.597, 6.34, 6.065], [5.592, 0.658, 12.413], [5.398, 3.978, 12.299], [10.445, 0.573, 11.302], [4.735, 9.194, 9.074], [9.708, 6.025, 14.246], [6.748, 2.186, 5.53], [8.422, 9.451, 11.884], [2.865, 2.581, 6.533], [6.34, 3.605, 7.64], [8.898, 7.745, 6.454], [1.711, 3.65, 6.096], [1.023, 4.974, 6.707], [5.766, 0.5, 7.296], [10.34, 5.381, 12.825], [8.035, 4.532, 12.005], [5.43, 6.338, 6.171], [4.28, 2.982, 5.892], [6.89, 2.45, 10.851], [6.027, 9.98, 8.546], [9.657, 0.68, 8.226], [10.189, 3.066, 11.533], [5.428, 6.012, 7.786], [2.886, 7.628, 8.022], [1.308, 4.886, 8.309], [3.834, 4.42, 11.954], [1.646, 6.502, 10.436], [9.919, 5.189, 6.515], [6.597, 0.169, 9.881], [1.261, 4.738, 16.737], [6.574, 5.019, 8.423], [10.076, 2.051, 9.021], [5.82, 3.424, 6.099], [1.849, 2.044, 10.33], [5.883, 1.189, 10.913], [3.049, 2.557, 15.103], [1.611, 7.916, 11.235], [6.456, 7.503, 5.742], [4.376, 1.491, 10.276], [9.901, 5.185, 10.195], [7.07, 8.876, 7.956], [1.991, 7.898, 12.772], [6.681, 3.977, 11.321], [6.429, 4.881, 10.002], [9.606, 4.562, 11.636], [2.269, 2.287, 13.709], [9.613, 9.714, 10.863], [3.097, 2.569, 8.132], [2.08, 8.963, 5.936], [1.762, 10.338, 6.766], [2.645, 7.499, 6.418], [8.332, 1.097, 7.416], [2.472, 10.2, 8.21], [7.482, 9.965, 5.596], [10.321, 6.966, 8.466], [2.665, 8.917, 10.484], [4.007, 6.961, 5.728], [0.601, 5.886, 9.381], [2.708, 3.563, 12.773], [2.395, 1.121, 6.012], [9.348, 9.995, 9.285], [3.614, 4.006, 10.364], [0.201, 0.15, 7.096], [9.241, 6.435, 7.344], [7.943, 5.784, 8.036], [0.266, 1.967, 10.515], [3.154, 8.936, 8.944], [0.122, 8.463, 10.995], [3.249, 2.565, 9.732], [5.884, 4.93, 5.444], [5.428, 4.824, 20.427], [5.43, 8.325, 20.421], [7.956, 1.331, 20.621], [0.103, 8.396, 18.329], [7.953, 8.329, 20.618], [4.172, 1.324, 22.004], [5.503, 1.155, 18.121], [9.421, 4.827, 22.016], [2.702, 8.321, 20.612], [0.488, 6.706, 14.908], [8.539, 7.094, 13.969], [0.181, 1.337, 20.423], [4.377, 9.752, 17.778], [4.328, 6.831, 17.995], [4.173, 4.822, 22.01], [5.486, 4.926, 18.256], [9.383, 2.775, 14.833], [5.462, 3.076, 22.384], [0.642, 2.377, 14.073], [0.177, 4.824, 20.433], [9.422, 8.328, 22.005], [1.589, 8.443, 14.671], [0.039, 4.801, 18.368], [3.022, 3.07, 22.439], [1.158, 1.352, 16.836], [3.798, 4.511, 17.274], [0.213, 10.079, 22.367], [6.881, 4.964, 16.844], [1.59, 10.075, 20.9], [0.179, 8.323, 20.423], [2.706, 1.327, 20.614], [3.023, 10.072, 22.425], [9.471, 6.608, 17.828], [10.198, 1.425, 18.183], [5.685, 8.354, 18.281], [3.659, 5.916, 12.382], [8.272, 6.582, 22.438], [9.425, 1.328, 22.008], [5.432, 1.334, 20.425], [1.586, 3.074, 20.913], [1.386, 6.527, 18.781], [5.461, 10.075, 22.372], [3.593, 1.62, 17.799], [6.838, 6.577, 20.91], [2.452, 3.027, 16.924], [7.953, 4.828, 20.63], [3.098, 6.906, 15.189], [3.023, 6.577, 22.436], [2.579, 10.328, 17.134], [6.84, 10.079, 20.908], [1.332, 3.121, 18.776], [6.69, 10.124, 18.798], [6.476, 0.878, 14.281], [9.279, 3.303, 18.477], [4.17, 8.322, 22.0], [1.585, 6.572, 20.912], [8.274, 10.078, 22.436], [2.642, 6.345, 16.992], [0.212, 6.579, 22.384], [6.838, 3.078, 20.915], [1.393, 10.016, 18.822], [7.007, 8.125, 16.805], [9.47, 9.966, 17.917], [1.526, 8.328, 16.881], [6.735, 6.541, 18.863], [2.804, 9.896, 15.269], [7.846, 2.143, 13.826], [6.266, 3.026, 18.657], [8.274, 3.077, 22.444], [5.461, 6.576, 22.376], [0.214, 3.074, 22.387], [2.702, 4.823, 20.627], [8.768, 8.886, 13.618], [9.033, 1.862, 16.486], [4.33, 6.771, 13.809], [10.446, 9.464, 14.134], [3.45, 0.142, 11.734], [1.976, 5.871, 13.348], [7.541, 9.844, 14.602], [7.949, 9.833, 16.61], [9.198, 4.732, 15.104], [7.771, 6.52, 17.153], [6.07, 1.218, 16.221], [2.42, 0.906, 12.959], [7.74, 3.235, 17.37], [0.609, 0.473, 13.177]]}, "run_times": ["melt and quench of 2 cells with the learned potential PET-MAD, 64 runs (158 atoms): 2,067 to 6,569 s each on 4 vCPUs (AMD EPYC, Intel Xeon).", "r²SCAN relaxation, 126 runs (158 atoms): 96 to 869 s each on 16 vCPUs (AMD EPYC, Intel Xeon).", "HSE06 single point, 4 runs (158 atoms): 362 to 880 s each on 16 vCPUs (AMD EPYC, Intel Xeon)."]}